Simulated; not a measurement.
{"formula": "CdC10N2H8Br2", "space_group": "Cmmm", "property": "band gap under pressure", "method": {"name": "r²SCAN+rVV10, from cells of slightly less and more volume with the shape and atoms relaxed, at 0 K", "program": "dft", "known_error": "In our tests of r²SCAN on nine mostly stiff crystals without moments, the gap's dE/d ln V was on average 1.0 eV from the measured one and its dE/dP 7 meV per GPa, though a soft crystal's error per GPa can be many times that."}, "notes": ["Its molecules, chains or layers are only weakly bound to one another, so the modulus, and any slope per GPa, is rough.", "The remaining notes are on the crystal's structure and ground state.", "The gap in r²SCAN+rVV10 is typically 20 to 30% too narrow, by our tests."], "caution": "Some of these results are doubtful; see the notes after them.", "values": {"gap_slope_with_pressure_meV_per_GPa": -131, "gap_slope_with_log_volume_eV": 2.24, "least_direct_gap_slope_with_log_volume_eV": 0.41, "hydrostatic_bulk_modulus_GPa": 17.1}, "structure": {"cell": {"a": 11.742, "b": 12.521, "c": 3.831}, "sites": [["N", "4g", 0.1985, 0, 0], ["H", "8p", 0.084, 0.3275, 0], ["H", "8p", 0.2064, 0.1639, 0], ["Cd", "2a", 0, 0, 0], ["C", "4g", 0.4371, 0, 0], ["C", "8p", 0.1252, 0.4048, 0], ["C", "8p", 0.2429, 0.4085, 0], ["Br", "4j", 0, 0.1617, 0.5]], "relaxed_in": "r²SCAN+rVV10", "starting_structure": "a measured one from the Crystallography Open Database"}, "ground_state": {"method": "r²SCAN+rVV10", "program": "dft", "energy_above_hull_meV_per_atom": 193, "band_gap_eV": 2.27, "magnetic_order": "none"}, "notes_on_the_results": {"notes": ["With 2% less and more volume (steps of 0.02 in ln V), and the shape and atoms relaxed, the pressure changes by +0.37 and −0.31 GPa, which is a bulk modulus of 17.1 GPa. Each 1% of volume changes a by 0.08%, b by 0.44% and c by 0.48%.", "The r²SCAN+rVV10 gap changes by −46 meV when squeezed and by +44 meV when stretched, so dE/d ln V is 2.24 eV and dE/dP is −131.0 meV per GPa.", "The least direct gap changes by −10 meV when squeezed and by +7 meV when stretched, so its dE/d ln V is 0.41 eV and its dE/dP is −24.2 meV per GPa.", "Its elastic constants didn't settle whether the structure is mechanically stable, and these results are for it with its symmetry kept.", "A slope of under 1 eV in the volume is within the method's error, so even its sign is unsure."]}, "run_times": {"this_property": ["r²SCAN+rVV10 relaxation in a fixed cell, 6 runs (23 atoms, 150 k-points): from 9 s (1 step) to 17 s (6 steps) on 16 vCPUs (AMD EPYC), summing to 81 s.", "r²SCAN+rVV10 single point with band energies, 3 runs (23 atoms, 40 k-points): from 6 s to 7 s (both of those: bands at 20 k-points) on 16 vCPUs (AMD EPYC), summing to 20 s.", "Together these used 27 vCPU-minutes."]}}